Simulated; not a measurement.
{"formula": "Eu2W3O12", "space_group": "C2/c", "property": "relaxed structure and ground state", "method": {"name": "revPBE", "program": "dft", "in_general": "The crystal is relaxed with density functional theory in a plane-wave PAW code, using revPBE, a GGA functional, with spin. DFT starts from a learned potential's guess (PET-MAD or PET-OMat) where that lies near the starting structure, and from the starting structure too where the guess goes far. A few collinear magnetic orders are tried wherever a moment survives, and the relaxation keeps the starting symmetry unless such an order lowers it. All this is at 0 K, for perfectly ordered crystals, without zero-point energy, spin–orbit coupling, a Hubbard U or long-range dispersion forces.", "caveats": ["The ground state's runs didn't search the filling of the open d or f shell, so a state of lower energy, perhaps with a gap, may have been missed."]}, "notes": ["Eu's 4f electrons are in the valence. Functionals often place such levels poorly, and we haven't tested revPBE on them."], "caution": "Some of these results are doubtful; see the notes after them.", "values": {"volume_Å3_per_atom": 15.27, "density_g_per_cm3": 6.7, "formation_energy_eV_per_atom": -2.306, "band_gap_eV": 0.0, "magnetic_order": "ferromagnetic", "net_spin_moment_μB_per_formula_unit": 12.0, "largest_atomic_spin_moment_μB": 6.07}, "structure": {"cell": {"a": 7.912, "b": 11.876, "c": 11.772, "beta": 110.15}, "sites": [["Eu", "8f", 0.1628, 0.1211, 0.0923], ["W", "4e", 0, 0.8696, 0.25], ["W", "8f", 0.1424, 0.3955, 0.5483], ["O", "8f", 0.0527, 0.2857, 0.4446], ["O", "8f", 0.0634, 0.462, 0.9283], ["O", "8f", 0.1266, 0.2092, 0.8853], ["O", "8f", 0.1408, 0.051, 0.4621], ["O", "8f", 0.1595, 0.0437, 0.7161], ["O", "8f", 0.2251, 0.3312, 0.6952]], "relaxed_in": "revPBE", "starting_structure": "a measured one from the Crystallography Open Database", "before_relaxation": {"space_group": "C2/c", "cell": {"a": 7.676, "b": 11.463, "c": 11.396, "beta": 109.63}, "sites": [["Eu", "8f", 0.1662, 0.1232, 0.0934], ["W", "4e", 0, 0.8682, 0.25], ["W", "8f", 0.1452, 0.3935, 0.5507], ["O", "8f", 0.052, 0.286, 0.442], ["O", "8f", 0.053, 0.459, 0.923], ["O", "8f", 0.132, 0.208, 0.888], ["O", "8f", 0.141, 0.05, 0.462], ["O", "8f", 0.161, 0.045, 0.721], ["O", "8f", 0.222, 0.32, 0.695]]}}, "measured": ["Measured at an unlisted temperature: a = 7.676 Å, b = 11.463 Å, c = 11.396 Å and β = 109.63° (Templeton and Zalkin, Acta Crystallographica 16, 762, 1963; COD 2310499). The relaxed volume is 9.9% larger. In the measured cell, the relaxed fractional coordinates put every atom within 0.13 Å of its measured place."], "notes_on_the_results": {"notes": ["Relaxed Eu₂W₃O₁₂: space group C2/c, 34 atoms in the primitive cell, 15.27 Å³ per atom, 6.70 g/cm³", "Neighbours: Eu has 8 O at 2.41 to 2.58 Å. W1 has 4 O (2 at 1.78 and 2 at 1.82 Å) [WO₄ tetrahedron, angles 106 to 118°]. W2 has 5 O (4 at 1.76 to 1.91 and 1 at 2.15 Å) [distorted WO₅ square pyramid]. O1, O5 and O6 have 1 W at 1.76 to 1.80 Å and 1 Eu at 2.42 to 2.53 Å. O2 has 2 W at 1.91 and 2.15 Å (107° apart) and 1 Eu at 2.47 Å. O3 and O4 have 1 W at 1.82 to 1.87 Å and 2 Eu at 2.41 to 2.58 Å. The shortest W–W distance is 3.28 Å, Eu–W 3.75 Å and Eu–Eu 3.97 Å.", "Formation energy: −2.306 eV per atom, from bcc Eu (space group Im-3m, antiferromagnetic in revPBE), bcc W (space group Im-3m) and O₂ molecules.", "A moment of about 6 μB marks Eu as trivalent, or nearly so. The real trivalent ion has no moment in its ground state, since its orbital moment, which is left out here, cancels its spin. Functionals also tend to put its one empty majority-spin 4f level too low, which can make a gap far too narrow.", "Magnetism: ferromagnetic, with a net moment of 12.00 μB per formula unit (μ₀M = 0.539 T). The moments within atomic spheres, whose radii are about 0.4 of each atom's shortest bond and so grow with it, are Eu 6.07, O2 −0.03, O4 −0.08, O5 −0.03, O6 −0.05 μB.", "This is the lowest state found from 15 collinear starts. On the structure relaxed from parallel spins, rougher runs with fewer k-points give the states these energies in meV per Eu, by the share of Eu–Eu pairs that are opposed: parallel, 0; none at 3.97 Å, all at 4.25 Å and none at 5.20 Å, +4.2; none at 3.97 Å, none at 4.25 Å and all at 5.20 Å, +8.7; none at 3.97 Å, all at 4.25 Å and all at 5.20 Å, +8.8; all at 3.97 Å, none at 4.25 Å and none at 5.20 Å, +14.2. With the full k-points, and relaxed only where that promised a gain, the best other state lies 4.2 meV per Eu higher. The list leaves out further states, from +11.8 up.", "Band gap (revPBE): none, or under 0.05 eV. Its Fermi level lies about 0.1 eV below a gap of about 3.4 eV, with 4 holes between them for every 34 atoms. The density of states at the Fermi level, averaged over about 0.1 eV, is 1.02 per eV per atom. Its spin polarisation is 100%, in favour of the majority spin. It is a half-metal: the minority spin has a gap of 3.95 eV, with the Fermi level 0.34 eV above the gap's lower edge."], "on_the_method": {"caveats": ["A moment of about 6 μB marks Eu as trivalent, or nearly so. The real trivalent ion has no moment in its ground state, since its orbital moment, which is left out here, cancels its spin. Functionals also tend to put its one empty majority-spin 4f level too low, which can make a gap far too narrow."]}}, "run_times": {"this_calculation": ["The learned potential PET-OMat, first guess at the structure, which DFT may not use (34 atoms): 14 s on 4 vCPUs (Intel Xeon).", "revPBE single point (34 atoms, 18 k-points, spin-polarised): 51 s on 4 vCPUs (AMD EPYC).", "revPBE single point, 19 runs (spin-polarised): from 22 s (34 atoms, 45 k-points, light settings) to 7.5 min (136 atoms, 12 k-points, light settings) on 16 vCPUs, summing to 37 min.", "revPBE single point (136 atoms, 54 k-points, spin-polarised): 14 min on 32 vCPUs (AMD EPYC).", "revPBE relaxation (34 atoms, 96 k-points, spin-polarised, 9 steps): 12 min on 16 vCPUs (Intel Xeon).", "revPBE relaxation (136 atoms, 54 k-points, spin-polarised, 9 steps): 95 min on 32 vCPUs (Intel Xeon).", "revPBE single point with band energies, 2 runs (34 atoms, 216 k-points, spin-polarised): 2.8 min (bands at 32 k-points) and 3.8 min (bands at 114 k-points) on 16 vCPUs (AMD EPYC).", "Together these used 73 vCPU-hours."]}}